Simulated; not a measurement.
{"formula": "NaMgIrH4", "space_group": "P2_1/m", "property": "band gap", "method": {"name": "HSE06, without phonons or spin–orbit coupling, but for the values that name the coupling", "program": "dft", "known_error": "In our tests on nine compounds of Pd, Pt or Ir without moments, none an oxide, fluoride or chloride, HSE06 missed the measured gap by 0.3 eV on average, either way."}, "notes": ["In our tests on eight semiconductors of Ru or Ir, HSE06's gaps were 0.3 eV wider than measured on average, and r²SCAN's were the nearer in six.", "HSE06's band edges were sought on its k-mesh, at points where the ground state's bands lie at or near their edges, and where its own levels pointed to a narrower gap. So a place that symmetry doesn't fix is usually taken from those bands, and is only rough.", "The change that spin–orbit coupling makes to the gap is from HSE06 made self-consistent with it.", "Coordinates of k are in the reciprocal axes of the conventional cell."], "structure": {"cell": {"a": 5.333, "b": 4.818, "c": 6.188, "beta": 101.63}, "sites": [["Na", "2e", 0.1265, 0.25, 0.3869], ["Mg", "2e", 0.6643, 0.25, 0.9608], ["Ir", "2e", 0.1309, 0.25, 0.8878], ["H", "2e", 0.3551, 0.25, 0.1139], ["H", "2e", 0.8693, 0.25, 0.684], ["H", "4f", 0.2603, 0.0182, 0.7495]], "relaxed_in": "r²SCAN", "starting_structure": "a calculated one from the Alexandria database"}, "values": {"band_gap_eV": 1.65, "gap_type": "indirect", "valence_top_at": "zone-boundary point k = (0.5, 0, −0.5)", "conduction_bottom_at": "near k = (0.5, 0.39, −0.5)", "least_direct_gap_eV": 2.6, "least_direct_gap_at": "near k = (0.28, 0, −0.2)", "band_gap_with_spin_orbit_eV": 1.65, "least_direct_gap_with_spin_orbit_eV": 2.47}, "ground_state": {"method": "r²SCAN", "program": "dft", "energy_above_hull_meV_per_atom": 39, "band_gap_eV": 1.22, "band_gap_with_spin_orbit_eV": 1.21, "magnetic_order": "none"}, "run_times": {"this_property": ["HSE06 single point with band energies, 2 runs (14 atoms): 10 s (24 k-points, bands at 3 k-points) and 19 s (90 k-points, bands at 8 k-points) on 16 vCPUs (Intel Xeon).", "HSE06+SOC single point with band energies (14 atoms, 24 k-points, bands at 3 k-points): 37 s on 16 vCPUs (Intel Xeon).", "Together these used 18 vCPU-minutes."]}}